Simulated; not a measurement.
{"formula": "Ag3SbBr2F6", "space_group": "C2/m", "property": "electric field gradients and quadrupole couplings", "method": {"name": "r²SCAN", "program": "dft", "known_error": "In our tests on 74 crystals, 83 quadrupole couplings of various elements lay typically 10% from the measured ones, and within 25% four times in five, though small ones can be far off."}, "notes": ["The gradients are for atoms at rest. Vzz is the tensor's principal value of largest size. A coupling is the size of eQVzz/h, for the isotope's tabulated quadrupole moment Q (Stone, IAEA, INDC(NDS)-0833, 2021). A site's number counts its element's sites in the structure's order.", "Spin–orbit coupling is left out, which can move the gradients at and beside Sb. In our tests it moved some heavy elements' by next to nothing, and Bi's in Bi₂Se₃ by over half.", "The remaining notes are on the crystal's structure and ground state.", "r²SCAN puts Cu's and Ag's filled d levels too high, so such a compound's gap is typically 1 to 2 eV too narrow, and can close."], "structure": {"cell": {"a": 13.752, "b": 7.054, "c": 4.722, "beta": 92.15}, "sites": [["Ag", "2a", 0, 0, 0], ["Ag", "4f", 0.25, 0.25, 0.5], ["Sb", "2d", 0, 0.5, 0.5], ["Br", "4i", 0.1865, 0, 0.1392], ["F", "4i", 0.3896, 0, 0.7284], ["F", "8j", 0.0602, 0.3072, 0.7266]], "relaxed_in": "r²SCAN", "starting_structure": "a calculated one from the Alexandria database"}, "values": {"sites": {"Ag1": {"Vzz_1e21_V_per_m2": -10.3, "asymmetry": 0.6}, "Ag2": {"Vzz_1e21_V_per_m2": -12.6, "asymmetry": 0.25}, "Sb": {"Vzz_1e21_V_per_m2": 2.12, "asymmetry": 0.4, "isotope": "121Sb", "quadrupole_coupling_size_MHz": 27.8, "highest_NQR_line_MHz": 8.1}, "Br": {"Vzz_1e21_V_per_m2": 15.5, "asymmetry": 0.68, "Vzz_axis": "at 46° to its shortest bond (to Ag)", "isotope": "79Br", "quadrupole_coupling_size_MHz": 115, "highest_NQR_line_MHz": 62.0}, "F1": {"Vzz_1e21_V_per_m2": 14.9, "asymmetry": 0.01}, "F2": {"Vzz_1e21_V_per_m2": 15.2, "asymmetry": 0.12}}}, "ground_state": {"method": "r²SCAN", "program": "dft", "energy_above_hull_meV_per_atom": 2, "magnetic_order": "none"}, "notes_on_the_results": {"notes": ["By Löwdin's projections, Br's p orbital along the axis of Vzz holds 1.76 electrons, and the two across it 1.87 each on average. These counts move charge from anions to cations, so they compare only between sites with like neighbours, and to about 0.03 electron. In our tests an imbalance of under 0.2 electron followed the gradient poorly."]}, "run_times": {"this_property": ["r²SCAN single point with electric field gradients (12 atoms, 192 k-points): 31 s on 4 vCPUs (Intel Xeon).", "r²SCAN single point (12 atoms, 192 k-points): 45 s on 4 vCPUs (Intel Xeon).", "Together these used 5.1 vCPU-minutes."]}}